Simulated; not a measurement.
{"film": "amorphous In–Ga oxide (In:Ga = 2:1)", "defect": "one H in an oxygen vacancy", "method": "Plane-wave PAW DFT in VASP 6.6.1, with the potentials In_d, Ga_d_GW, Zn, O and H, at 450 eV, in a periodic amorphous cell of about 72 metal atoms, made self-consistent at the one k-point (¼, ¼, ¼). Each run begins with a rough one in PBEsol, which in a charged cell gives a BRMIX warning, as it starts from neutral atoms. Every run is a single point at a structure that r²SCAN relaxed in our DFT code, in a cell that a learned potential had quenched. A defect's structure is a minimum from a search about one site. It needn't be the lowest there, nor its charge the stable one. The cell has one defect for about 100 O, and a uniform background cancels any charge. Its O are matched to the perfect film's by the least movement, which also names any vacant site, and a distance from the defect is from the nearest of that site and its H. r²SCAN and LAK are meta-GGAs, and HSE06 is a screened hybrid. A quadrupole coupling, as NMR sees it, is C_Q = eQV_zz/h, where V_zz is the largest principal value in size of the electric field gradient at the nucleus, with the atoms at rest and no spin. η is that tensor's asymmetry, from 0 to 1, and near 1 the sign of C_Q means little. Q is 2.85783 for ²H, −25.58 for ¹⁷O, 772 for ¹¹⁵In, 107 for ⁷¹Ga and 122 for ⁶⁷Zn, in mb (Pyykkö, Mol. Phys. 116, 1328, 2018), the last good to 8%. The cores are frozen, so their polarisation is left out. The atoms described are any H, any hydroxyl's O, the nearest metal to any H on metal and, where electrons are trapped, the nearby metal or pair of metals whose spheres gain most s electrons in r²SCAN. Beside an H, those must also match the metals that hold the electrons in our DFT code. If that leaves no O or no metal, the most changed one is added, which is that within 4 Å whose 1s level the defect moves most, up or down. In, Ga and Zn count as bonded to O within 2.65, 2.35 and 2.5 Å, and to H within 2.45, 2.2 and 2.25, and H to O within 1.3.", "film's_making": "The film is modelled by 8 cubic, periodic and stoichiometric cells of 180 atoms, with no surface and no hydrogen of their own. A learned potential cooled each from a melt, at 10 K/ps from 1,900 to 700 K, at no pressure. r²SCAN relaxed the cells to zero pressure, though a cube keeps a shear stress of about 1 GPa, and aged them: it put a vacancy (neutral, and +2) or a proton at each O, or a hydride beside each metal atom, relaxed, undid that and relaxed again, and kept any form that was over 0.04 eV lower with no O–O or metal–metal bond. A wider search can still find lower ones. A sputtered or ALD film isn't made so, and its structure may differ.", "known_errors": "Against PySCF's r²SCAN with all electrons in 11 small molecules, the gradients at In, Ga and Zn were on average 10 to 12% too small with the usual potentials, and 2 to 4% with semicore ones, which free the next s and p shells. With either they were about 4% too small at O, and 3% too large at H. In four cells of amorphous InGaZnO₄, semicore potentials raised In's by 10%, Ga's by 9% and Zn's by 4%. No value here is corrected for that. In five defects' cells with the usual potentials, a cutoff of 600 eV or four k-points moved an element's in r²SCAN by under 1% on average. No larger cell was tried, and no second code has repeated a film.", "lab_check": "Against seven measured couplings of Zn, Ga and O in crystalline oxides and hydroxides, r²SCAN's median miss was 20%, which misses our bar of 15%, LAK's 20% and HSE06's 18%. r²SCAN's were 20 to 26% too small at three Ga, 43% at the one Zn, and up to 17% too large at three O. With semicore potentials, which we tried afterwards, its median miss was 18%. We found none at In or H, or in a film.", "series": "Quadrupole couplings: single H atoms in oxygen vacancies in amorphous In–Ga oxide (In:Ga = 2:1)", "cell": {"name": "cell 5, site 160", "atoms_with_no_defect": "In48 Ga24 O108", "side_Å": 13.2, "film's_density_g/cm³": 6.44}, "charge": "−1", "hydrogen_is": "H on metal", "metals_about_the_vacant_site_in_the_perfect_film": "InGa2", "atoms_within_4_Å_of_the_defect_or_described_below,_by_their_numbers_in_this_cell,_xyz_in_Å": "the vacant site: 0.39 -0.40 0.26; H 179: 0.00 0.00 0.00; Ga 64: -1.36 0.14 0.93; Ga 51: 1.40 -1.91 0.59; In 40: 1.18 0.72 -1.71; O 173: 2.50 -0.82 -0.78; O 172: -2.11 1.40 -0.34; O 158: 0.41 -2.73 -0.81; Ga 53: 1.63 -0.46 2.74; O 97: -2.45 -1.29 -0.11; O 114: -0.22 -0.54 -2.72; O 157: -1.20 1.70 2.02; In 32: -1.35 -2.10 -1.72; O 118: -1.62 -0.96 2.48; O 110: 2.26 2.01 -0.33; O 165: 0.27 -3.31 1.71; In 41: 3.65 0.48 0.48; O 80: 1.28 1.33 3.35; O 117: 2.77 -3.22 0.82; O 152: 3.51 -0.51 2.39; O 78: 0.61 2.29 -3.01; In 2: -3.62 0.30 -1.25; In 26: -1.99 3.22 0.74", "about_this_form": ["A wider search in r²SCAN has since found a lower form at this site and charge.", "In r²SCAN this form's highest filled level lies over the conduction edge or within 0.3 eV of it, so in a larger cell the band may take its electrons.", "Its H is bonded as at charge +1, and metals nearby trap the two further electrons. Except in Ga-rich films with no In, such forms nearly always lie over their site's form at +1 in HSE06, even with the Fermi level at the conduction edge."], "nuclei": [{"nucleus": "²H of atom 179", "is": "an H on metal", "neighbours_(and_how_many_O_each_metal_has)": "Ga at 1.65 Å (4 O), In at 2.20 Å (5 O); nearest O at 2.55 and 2.75 Å", "C_Q_MHz": {"r²SCAN": 0.066, "LAK": 0.069, "HSE06": 0.068}, "η": {"r²SCAN": 0.11, "LAK": 0.11, "HSE06": 0.12}}, {"nucleus": "¹⁷O of atom 158", "is": "the most changed O within 4 Å", "neighbours_(and_how_many_O_each_metal_has)": "Ga at 1.90 Å (4 O), Ga at 1.90 Å (4 O), In at 2.08 Å (6 O)", "from_the_defect_Å": 2.56, "in_the_perfect_film": "Ga at 1.88 Å (5 O), Ga at 2.02 Å (5 O), In at 2.12 Å (6 O), In at 2.41 Å (5 O)", "moved_from_there_Å": 0.37, "in_the_perfect_film_in_r²SCAN": {"C_Q_MHz": 2.29, "η": 0.89}, "C_Q_MHz": {"r²SCAN": 5.06, "LAK": 4.82, "HSE06": 5.23}, "η": {"r²SCAN": 0.11, "LAK": 0.1, "HSE06": 0.12}}, {"nucleus": "⁷¹Ga of atom 64", "is": "the nearest metal to an H on metal", "neighbours": "O at 1.91, 1.92, 1.94 and 2.08 Å; H at 1.65 Å; nearest metal In at 3.15 Å", "from_the_defect_Å": 1.65, "in_the_perfect_film": "O at 1.85, 1.87, 1.92, 1.92 and 2.24 Å; nearest metal In at 3.17 Å", "moved_from_there_Å": 0.17, "in_the_perfect_film_in_r²SCAN": {"C_Q_MHz": 16.8, "η": 0.47}, "C_Q_MHz": {"r²SCAN": 14.9, "LAK": 15.0, "HSE06": 15.4}, "η": {"r²SCAN": 0.82, "LAK": 0.83, "HSE06": 0.82}}, {"nucleus": "⁷¹Ga of atom 53", "is": "a metal with a share of the trapped electrons", "neighbours": "O at 1.90, 1.92 and 1.92 Å; nearest metal Ga at 2.60 Å", "from_the_defect_Å": 2.77, "in_the_perfect_film": "O at 1.90, 1.91, 1.94, 1.94 and 2.10 Å; nearest metal Ga at 2.98 Å", "moved_from_there_Å": 1.58, "s_electrons_gained_in_r²SCAN": 0.15, "in_the_perfect_film_in_r²SCAN": {"C_Q_MHz": 10.7, "η": 0.72}, "C_Q_MHz": {"r²SCAN": 16.0, "LAK": -17.2, "HSE06": -16.8}, "η": {"r²SCAN": 0.99, "LAK": 0.94, "HSE06": 0.98}}, {"nucleus": "⁷¹Ga of atom 51", "is": "a metal with a share of the trapped electrons", "neighbours": "O at 1.90, 1.91, 2.07 and 2.12 Å; nearest metal Ga at 2.60 Å", "from_the_defect_Å": 1.85, "in_the_perfect_film": "O at 1.87, 1.88, 1.90, 2.02 and 2.03 Å; nearest metal In at 3.27 Å", "moved_from_there_Å": 0.34, "s_electrons_gained_in_r²SCAN": 0.09, "in_the_perfect_film_in_r²SCAN": {"C_Q_MHz": -20.1, "η": 0.78}, "C_Q_MHz": {"r²SCAN": -21.1, "LAK": -23.0, "HSE06": -22.1}, "η": {"r²SCAN": 0.37, "LAK": 0.35, "HSE06": 0.38}}], "other_atoms_within_4_Å": {"columns": "the atom (and its neighbours), its distance from the defect in Å, C_Q in MHz in the perfect film in r²SCAN, the same here in r²SCAN, LAK and HSE06, and η here in r²SCAN", "rows": ["In 40 (5 O and 1 H, was 6 O) 2.20 183 140 139 148 0.51", "O 173 (In2Ga2) 2.40 2.44 1.63 1.56 1.62 0.62", "O 172 (In2Ga) 2.55 3.90 4.39 4.05 4.62 0.53", "O 97 (In3Ga) 2.77 2.66 2.67 2.54 2.75 0.33", "O 114 (In2Ga) 2.78 5.44 5.42 5.00 5.68 0.71", "O 157 (InGa2) 2.90 5.27 5.05 4.63 5.31 0.55", "In 32 (6 O) 3.03 -148 -153 -151 -160 0.48", "O 118 (InGa2) 3.04 5.18 5.15 4.88 5.37 0.54", "O 110 (In2Ga) 3.04 5.33 5.10 4.69 5.37 0.90", "O 165 (In3Ga) 3.25 -1.71 -1.58 1.55 1.66 0.98", "In 41 (6 O) 3.39 143 145 144 152 0.40", "O 80 (InGa2) 3.65 5.79 6.53 6.06 6.77 0.35", "O 117 (In2Ga2) 3.74 1.97 -1.53 -1.42 -1.54 0.94", "O 152 (In3Ga) 3.78 -3.48 -2.07 -1.96 -2.06 0.69", "O 78 (In2Ga) 3.83 5.98 5.99 5.53 6.25 0.28", "In 2 (6 O, was 5 O) 3.84 305 307 304 321 0.36", "In 26 (6 O) 3.86 149 170 166 180 0.87"]}, "run_times": ["r²SCAN ground state, with core levels and field gradients, in VASP, 2 runs (180 atoms): 598 to 672 s each on 16 vCPUs (AMD EPYC, Intel Xeon).", "LAK ground state, with core levels and field gradients, in VASP (180 atoms): 955 s on 16 vCPUs (AMD EPYC).", "HSE06 ground state, with core levels and field gradients, in VASP (180 atoms): 4,242 s on 16 vCPUs (AMD EPYC)."]}